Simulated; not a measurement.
{"formula": "RbLa(SO4)2", "space_group": "P2/c", "property": "refractive index and optical absorption", "method": {"name": "r²SCAN by independent particles, moved to HSE06's gap, without excitons, local fields, phonons or spin–orbit coupling", "program": "dft", "known_error": "In our tests on 54 crystals with direct gaps over 1.2 eV, it missed the refractive index measured below the gap by 3% on average, while Abbe numbers were about a quarter too high, and absorption near the edge was often only half the measured."}, "notes": ["r²SCAN misplaces the f levels of La, so the transitions from or to them are unreliable.", "The onsets share the error of HSE06's gap. In our tests on 19 crystals other than halides to which it gave over 6 eV, HSE06 missed the measured gap, mostly an edge of absorption, by 0.65 eV on average, and was usually too narrow.", "The remaining notes are on the crystal's structure and ground state.", "The gap in r²SCAN is typically 20 to 30% too narrow, by our tests."], "caution": "Some of these results are doubtful; see the notes after them.", "values": {"refractive_index_at_long_wavelengths": 1.57, "electronic_permittivity": 2.48, "refractive_index_at_589_nm": 1.59, "refractive_index_at_589_nm_by_polarisation": {"at 21° from c": 1.56, "along b": 1.59, "at 16° from a": 1.6}, "birefringence_at_long_wavelengths": 0.034, "birefringence_at_589_nm": 0.035, "abbe_number": 82, "onset_of_direct_absorption_at_1_per_μm_eV": 7.6, "onset_above_band_gap_eV": 0.04, "onset_of_direct_absorption_at_10_per_μm_eV": 7.71, "direct_absorption_at_589_nm_per_μm": 0, "efficiency_of_an_ideal_solar_cell_0.5_μm_thick_by_direct_absorption_percent": 0.0}, "structure": {"cell": {"a": 8.917, "b": 5.368, "c": 8.029, "beta": 94.78}, "sites": [["Rb", "2e", 0, 0.2012, 0.25], ["La", "2f", 0.5, 0.1258, 0.25], ["S", "4g", 0.2738, 0.3039, 0.8431], ["O", "4g", 0.1364, 0.294, 0.9265], ["O", "4g", 0.2679, 0.1395, 0.6938], ["O", "4g", 0.3092, 0.4371, 0.2955], ["O", "4g", 0.4083, 0.2066, 0.9526]], "relaxed_in": "r²SCAN", "starting_structure": "a guess, made by putting other elements into another crystal's structure, and relaxing or resizing it with learned potentials"}, "ground_state": {"method": "r²SCAN", "program": "dft", "energy_above_hull_meV_per_atom": 19, "magnetic_order": "none"}, "notes_on_the_results": {"notes": ["Every transition is moved up by 2.13 eV, which makes the least direct gap 7.58 eV, as in HSE06. That is also its band gap, to within 0.02 eV.", "The transition across r²SCAN's least direct gap, at Γ, is forbidden or nearly so: its Kane energy 2|p|²/m is under 0.01 eV. The first transition at that point whose mean Kane energy is 1 eV or more lies 2.18 eV higher.", "The polarisations' onsets lie close together: their spread, from where one reaches 1 per μm to where all do, is 0.02 eV.", "Up to 15 eV, the mean ε₂, smoothed by 0.1 eV, has peaks of 0.74 at 7.9 eV, 0.58 at 9.0 eV, 1.9 at 10.2 eV and 3.7 at 12.4 eV.", "Spin–orbit coupling, which is left out, narrows the band gap by 0.07 eV, and may move the onsets by as much.", "The remaining notes are on the crystal's structure and ground state.", "The crystal lies 19 meV per atom above another structure of this formula, one built by analogy with a form of RbEuS₂O₈, in space group C2/c."]}, "run_times": {"this_property": ["HSE06 single point with band energies, 2 runs (24 atoms, 18 k-points): 18 s (bands at 1 k-point) and 47 s (bands at 8 k-points) on 16 vCPUs (Intel Xeon).", "r²SCAN single point with independent-particle optics (24 atoms, 48 k-points, 24-point k-mesh for the optics, 183 bands, k·p interpolation between the k-points): 1.9 min on 4 vCPUs (Intel Xeon).", "r²SCAN single point with independent-particle optics (24 atoms, 48 k-points, 1 k-point for the optics, 73 empty bands): 51 s on 4 vCPUs (Intel Xeon).", "Together these used 29 vCPU-minutes."]}}